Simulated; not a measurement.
{"formula": "Ba2LaMoO6", "space_group": "C2/m", "property": "orbital make-up of the electronic states", "method": {"name": "r²SCAN+U (U = 2.7 eV on Mo), with Löwdin's projections of the states", "program": "our DFT code", "known_error": "In our tests on eleven compounds of Cr to Ni, VASP's U, which acts on other orbitals than our DFT code's, gave the d states 1 to 9 points more of the valence edge, in one made the lowest empty state another band's, and moved the d states' centre up by up to 0.4 eV and the anion's p down by up to 0.6 in the five where those were compared, while another choice of orbitals often changes a share by 10 to 60% of itself."}, "notes": ["Our DFT code projects the states on free atoms' orbitals, made orthogonal by Löwdin's method, and our own script averages over energy, so counts and shares are approximate.", "A shell's centre is the mean energy of the middle 80% of its filled states, over all its element's atoms, and its marks are the means around their 10% and 90% points. Its count includes its share of the bonds, so a formally empty shell has one too.", "What a shell has below the lowest energy that is counted, as in the 2s bands of N, O and F, is left out, so its count can be short.", "Energies are from the valence-band top, and states are counted down to −12 eV, or −17 for Ba 5p. A shell may have gaps between its marks, so its centre is a mean and needn't be a level. Weight in a distant band can pull a mark far out, and the centre too.", "The U lowers the filled states of the shell that it acts on and raises the empty ones, so these figures depend on its size.", "The shares of the highest filled and the lowest empty state are means over any states that are degenerate with them. Those within 0.3 eV can differ, since a flatter band nearby can outweigh that state.", "The rest of the states lies in shells that aren't named, such as most elements' outer s, or in no orbital, as between the atoms. Most metals' empty p shells aren't projected on, so their neighbours' counts and shares take in part of that weight.", "The empty d shell of Ba is projected on for the shares, and not for the counts.", "The d shells of Ba and La are wide enough to take in part of the neighbours' states, so their weight in the filled states can be too high.", "The f shell of La is empty in the free atom, so its count is mixed in from other states, and its weight in the filled states depends much on the projection.", "These states are calculated without spin–orbit coupling, which would split Ba 5p.", "The remaining notes are on the crystal's structure and ground state.", "The gap in r²SCAN+U may be too narrow, but a U on Mo or W can also open a gap in a crystal that is really a metal.", "r²SCAN+U can choose the wrong magnetic order, or give one to a crystal that really has none.", "A U can give moments to a compound with one d electron that really has none, as it does the metal SrVO₃, and VO₂, whose ions really pair.", "With a U, an order of the d orbitals can distort a crystal far more than it really does."], "caution": "The crystal's structure or ground state is in some doubt; see the notes after the results.", "values": {"filled_shells": {"Ba 5p": {"electrons_per_atom": 5.9, "centre_eV": -12.36, "lower_mark_eV": -12.5, "upper_mark_eV": -11.8}, "La 5d": {"electrons_per_atom": 1.2, "centre_eV": -3.65, "lower_mark_eV": -5.5, "upper_mark_eV": -2.2}, "La 4f": {"electrons_per_atom": 0.3, "centre_eV": -2.73, "lower_mark_eV": -4.5, "upper_mark_eV": -1.7}, "Mo 4d": {"electrons_per_atom": 3.4, "centre_eV": -4.66, "lower_mark_eV": -5.6, "upper_mark_eV": -1.0}, "O 2p": {"electrons_per_atom": 4.9, "centre_eV": -3.17, "lower_mark_eV": -5.1, "upper_mark_eV": -1.9}}, "shares_within_0.3_eV_of_the_valence_band_top_percent": {"Mo 4d": 46, "O 2p": 41, "Ba 5d": 5, "La 5d": 4, "La 4f": 1, "the rest": 4}, "shares_within_0.3_eV_of_the_conduction_band_bottom_percent": {"Mo 4d": 63, "O 2p": 15, "La 5d": 12, "Ba 5d": 6, "La 4f": 1, "the rest": 3}, "shares_of_the_highest_filled_state_percent": {"Mo 4d": 45, "O 2p": 43, "Ba 5d": 5, "La 4f": 2, "the rest": 4}, "shares_of_the_lowest_empty_state_percent": {"Mo 4d": 64, "La 5d": 16, "O 2p": 12, "Ba 5d": 6, "the rest": 3}}, "structure": {"cell": {"a": 10.435, "b": 6.107, "c": 6.168, "beta": 125.54}, "sites": [["Ba", "4i", 0.2471, 0, 0.7376], ["La", "2a", 0, 0, 0], ["Mo", "2d", 0, 0.5, 0.5], ["O", "4i", 0.2807, 0, 0.2126], ["O", "8j", 0.0385, 0.2666, 0.3105]], "relaxed_in": "r²SCAN+U (U = 2.7 eV on Mo)", "starting_structure": "a guess, made by putting other elements into another crystal's structure, and relaxing or resizing it with learned potentials"}, "ground_state": {"method": "r²SCAN+U", "program": "our DFT code", "energy_above_hull_meV_per_atom": 16, "magnetic_order": "antiferromagnetic"}, "notes_on_the_results": {"notes": ["The highest energy at which Ba 5p holds most of the states is −12.13 eV, and the next band begins 5.95 eV above that.", "The remaining notes are on the crystal's structure and ground state.", "The crystal's relaxation began in space group Fm-3m with 10 atoms in the primitive cell, and didn't keep that symmetry.", "The electrons with a U may settle in several states, and this is the lowest that a search found in this cell."]}, "run_times": {"this_property": ["Our DFT code, r²SCAN+U single point with density of states, 2 runs (20 atoms, 48 k-points, 567-point k-mesh for the density of states, spin-polarised): 3.8 to 4.3 min each on 16 vCPUs (Intel Xeon).", "Of these, the runs added for the analysis of the shells (methods run: r²SCAN+U) used 61 vCPU-minutes.", "Of these, the runs added for the analysis of the band edges (methods run: r²SCAN+U) used 69 vCPU-minutes.", "A calculation may also rest on runs that weren't added for it."]}}